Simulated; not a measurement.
{"formula": "Mg14CoMnO16", "space_group": "P4/mmm", "property": "infrared spectrum", "method": {"name": "r²SCAN+U (U = 2.3 eV on Co and 1.7 eV on Mn), from the harmonic vibrations at Γ and the Born charges, with those charges from Berry phases, and with the electronic permittivity in HSE06", "program": "dft", "known_error": "In our tests of r²SCAN on 200 measured infrared and Raman lines of 41 crystals, half of the frequencies were within 1.6% and nine in ten within 7%, soft ones worst, but no intensity was compared with a measurement; none of those tests was on a magnet."}, "notes": ["In our tests HSE06's electronic permittivity was 5% below the measured one in MnO, and 7 to 25% below PBEsol+U's in four oxides.", "Only a few kinds of bond are examined in naming a mode's motion, so it may also stretch others.", "The magnetic order has less symmetry than the atoms, and the modes are averaged over its domains, so any splitting that it causes is left out.", "The lines are at their harmonic, transverse frequencies. Stability away from Γ wasn't calculated. Intensities are areas, averaged over directions and for a mole of the formula as it's written. A relative one has the largest as 100, and is null where symmetry forbids the line. Brackets give the direction of the field that is absorbed. Only the main shares of the kinetic energy are given.", "The remaining notes are on the crystal's structure and ground state.", "In our tests on oxides, the gap in r²SCAN with a U missed measured ones by 0.5 eV on average, and was about as often too wide as too narrow.", "r²SCAN+U can choose the wrong magnetic order, or give one to a crystal that really has none."], "caution": "The crystal's structure or ground state is in some doubt; see the notes after the results.", "values": {"infrared_active_lines": 30, "strongest_line_cm-1": 390, "its_intensity_km_per_mol": 8503, "total_intensity_km_per_mol": 19327, "highest_polar_longitudinal_frequency_cm-1": 705, "lines": [{"frequency_cm-1": 165, "symmetry": "A2u (∥ c)", "relative_intensity": 0, "raman_active": false, "kinetic_energy": "Mn 39%, Co 36%"}, {"frequency_cm-1": 179, "symmetry": "Eu (⊥ c)", "relative_intensity": 0, "raman_active": false, "kinetic_energy": "Mn 39%, Co 25%, Mg 22%"}, {"frequency_cm-1": 207, "symmetry": "B2g", "relative_intensity": null, "raman_active": true, "kinetic_energy": "Mg 70%, O 30%"}, {"frequency_cm-1": 209, "symmetry": "Eu (⊥ c)", "relative_intensity": 1, "raman_active": false, "kinetic_energy": "Co 43%, Mn 26%, Mg 24%"}, {"frequency_cm-1": 213, "symmetry": "A2u (∥ c)", "relative_intensity": 0, "raman_active": false, "kinetic_energy": "Co 40%, Mn 33%, Mg 15%"}, {"frequency_cm-1": 214, "symmetry": "Eg", "relative_intensity": null, "raman_active": true, "kinetic_energy": "Mg 72%, O 28%"}, {"frequency_cm-1": 215, "symmetry": "B2u", "relative_intensity": null, "raman_active": false, "kinetic_energy": "Mg 73%, O 27%"}, {"frequency_cm-1": 220, "symmetry": "A2g", "relative_intensity": null, "raman_active": false, "kinetic_energy": "Mg 74%, O 26%"}, {"frequency_cm-1": 257, "symmetry": "A2g", "relative_intensity": null, "raman_active": false, "kinetic_energy": "Mg 90%"}, {"frequency_cm-1": 259, "symmetry": "B1g", "relative_intensity": null, "raman_active": true, "kinetic_energy": "Mg 95%"}, {"frequency_cm-1": 276, "symmetry": "Eu (⊥ c)", "relative_intensity": 0, "raman_active": false, "kinetic_energy": "Mg 77%, O 18%"}, {"frequency_cm-1": 280, "symmetry": "Eu (⊥ c)", "relative_intensity": 0, "raman_active": false, "kinetic_energy": "Mg 53%, O 20%"}, {"frequency_cm-1": 285, "symmetry": "B2u", "relative_intensity": null, "raman_active": false, "kinetic_energy": "Mg 84%, O 16%"}, {"frequency_cm-1": 285, "symmetry": "Eu (⊥ c)", "relative_intensity": 0, "raman_active": false, "kinetic_energy": "Mg 84%, O 16%"}, {"frequency_cm-1": 302, "symmetry": "A2u (∥ c)", "relative_intensity": 0, "raman_active": false, "kinetic_energy": "Mg 89%"}, {"frequency_cm-1": 314, "symmetry": "Eg", "relative_intensity": null, "raman_active": true, "kinetic_energy": "Mg 90%"}, {"frequency_cm-1": 316, "symmetry": "B1g", "relative_intensity": null, "raman_active": true, "kinetic_energy": "Mg 71%, O 29%"}, {"frequency_cm-1": 320, "symmetry": "A2u (∥ c)", "relative_intensity": 0, "raman_active": false, "kinetic_energy": "Mg 70%"}, {"frequency_cm-1": 321, "symmetry": "B1u", "relative_intensity": null, "raman_active": false, "kinetic_energy": "Mg 92%"}, {"frequency_cm-1": 321, "symmetry": "A1g", "relative_intensity": null, "raman_active": true, "kinetic_energy": "Mg 74%, O 26%"}, {"frequency_cm-1": 323, "symmetry": "Eu (⊥ c)", "relative_intensity": 2, "raman_active": false, "kinetic_energy": "Mg 76%, O 23%"}, {"frequency_cm-1": 331, "symmetry": "A1g", "relative_intensity": null, "raman_active": true, "kinetic_energy": "Mg 98%"}, {"frequency_cm-1": 339, "symmetry": "B1g", "relative_intensity": null, "raman_active": true, "kinetic_energy": "Mg 97%"}, {"frequency_cm-1": 349, "symmetry": "Eu (⊥ c)", "relative_intensity": 11, "raman_active": false, "kinetic_energy": "O 81%, Mg 17%", "motion": "stretches Mg–O"}, {"frequency_cm-1": 355, "symmetry": "A2g", "relative_intensity": null, "raman_active": false, "kinetic_energy": "O 81%, Mg 19%", "motion": "stretches Mg–O"}, {"frequency_cm-1": 367, "symmetry": "Eu (⊥ c)", "relative_intensity": 0, "raman_active": false, "kinetic_energy": "Mg 93%"}, {"frequency_cm-1": 368, "symmetry": "B2g", "relative_intensity": null, "raman_active": true, "kinetic_energy": "Mg 99%"}, {"frequency_cm-1": 370, "symmetry": "B2u", "relative_intensity": null, "raman_active": false, "kinetic_energy": "Mg 99%"}, {"frequency_cm-1": 371, "symmetry": "Eg", "relative_intensity": null, "raman_active": true, "kinetic_energy": "Mg 99%"}, {"frequency_cm-1": 372, "symmetry": "B1g", "relative_intensity": null, "raman_active": true, "kinetic_energy": "O 92%"}, {"frequency_cm-1": 375, "symmetry": "A2g", "relative_intensity": null, "raman_active": false, "kinetic_energy": "Mg 91%"}, {"frequency_cm-1": 377, "symmetry": "Eu (⊥ c)", "relative_intensity": 28, "raman_active": false, "kinetic_energy": "Mg 58%, O 35%"}, {"frequency_cm-1": 381, "symmetry": "A2u (∥ c)", "relative_intensity": 71, "raman_active": false, "kinetic_energy": "O 60%, Mg 39%", "motion": "stretches Mg–O"}, {"frequency_cm-1": 390, "symmetry": "Eu (⊥ c)", "relative_intensity": 100, "raman_active": false, "kinetic_energy": "Mg 52%, O 46%", "motion": "stretches Mg–O"}, {"frequency_cm-1": 394, "symmetry": "B2g", "relative_intensity": null, "raman_active": true, "kinetic_energy": "O 60%, Mg 40%", "motion": "stretches Mg–O"}, {"frequency_cm-1": 402, "symmetry": "B2u", "relative_intensity": null, "raman_active": false, "kinetic_energy": "O 73%, Mg 27%", "motion": "stretches Mg–O"}, {"frequency_cm-1": 405, "symmetry": "Eg", "relative_intensity": null, "raman_active": true, "kinetic_energy": "O 72%, Mg 28%", "motion": "stretches Mg–O"}, {"frequency_cm-1": 407, "symmetry": "A2u (∥ c)", "relative_intensity": 1, "raman_active": false, "kinetic_energy": "Mg 92%"}, {"frequency_cm-1": 408, "symmetry": "Eu (⊥ c)", "relative_intensity": 1, "raman_active": false, "kinetic_energy": "O 84%, Mg 15%", "motion": "stretches Mg–O"}, {"frequency_cm-1": 408, "symmetry": "B2g", "relative_intensity": null, "raman_active": true, "kinetic_energy": "Mg 59%, O 41%", "motion": "stretches Mg–O"}, {"frequency_cm-1": 412, "symmetry": "A2g", "relative_intensity": null, "raman_active": false, "kinetic_energy": "O 74%, Mg 26%", "motion": "stretches Mg–O"}, {"frequency_cm-1": 412, "symmetry": "A1g", "relative_intensity": null, "raman_active": true, "kinetic_energy": "Mg 79%, O 21%"}, {"frequency_cm-1": 414, "symmetry": "A2u (∥ c)", "relative_intensity": 0, "raman_active": false, "kinetic_energy": "O 74%, Mg 23%", "motion": "stretches Mg–O"}, {"frequency_cm-1": 416, "symmetry": "Eu (⊥ c)", "relative_intensity": 0, "raman_active": false, "kinetic_energy": "Mg 73%, O 27%", "motion": "stretches Mg–O"}, {"frequency_cm-1": 424, "symmetry": "Eu (⊥ c)", "relative_intensity": 0, "raman_active": false, "kinetic_energy": "O 74%, Mg 26%", "motion": "stretches Mg–O"}, {"frequency_cm-1": 430, "symmetry": "B2u", "relative_intensity": null, "raman_active": false, "kinetic_energy": "O 84%, Mg 16%", "motion": "stretches Mg–O"}, {"frequency_cm-1": 440, "symmetry": "Eg", "relative_intensity": null, "raman_active": true, "kinetic_energy": "O 90%", "motion": "stretches Mg–O"}, {"frequency_cm-1": 441, "symmetry": "A2u (∥ c)", "relative_intensity": 0, "raman_active": false, "kinetic_energy": "O 89%", "motion": "stretches Mg–O"}, {"frequency_cm-1": 444, "symmetry": "Eu (⊥ c)", "relative_intensity": 0, "raman_active": false, "kinetic_energy": "O 90%", "motion": "stretches Mg–O"}, {"frequency_cm-1": 449, "symmetry": "B1u", "relative_intensity": null, "raman_active": false, "kinetic_energy": "O 92%", "motion": "stretches Mg–O"}, {"frequency_cm-1": 450, "symmetry": "B1g", "relative_intensity": null, "raman_active": true, "kinetic_energy": "O 99%"}, {"frequency_cm-1": 451, "symmetry": "Eu (⊥ c)", "relative_intensity": 2, "raman_active": false, "kinetic_energy": "O 84%", "motion": "stretches Mg–O"}, {"frequency_cm-1": 453, "symmetry": "A1g", "relative_intensity": null, "raman_active": true, "kinetic_energy": "O 97%"}, {"frequency_cm-1": 463, "symmetry": "A2u (∥ c)", "relative_intensity": 1, "raman_active": false, "kinetic_energy": "O 95%", "motion": "stretches Co–O and Mg–O"}, {"frequency_cm-1": 482, "symmetry": "B2g", "relative_intensity": null, "raman_active": true, "kinetic_energy": "O 99%", "motion": "stretches Mg–O"}, {"frequency_cm-1": 489, "symmetry": "Eg", "relative_intensity": null, "raman_active": true, "kinetic_energy": "O 100%", "motion": "stretches Mg–O"}, {"frequency_cm-1": 495, "symmetry": "A2g", "relative_intensity": null, "raman_active": false, "kinetic_energy": "O 100%", "motion": "stretches Mg–O"}, {"frequency_cm-1": 496, "symmetry": "B2u", "relative_intensity": null, "raman_active": false, "kinetic_energy": "O 100%", "motion": "stretches Mg–O"}, {"frequency_cm-1": 499, "symmetry": "Eu (⊥ c)", "relative_intensity": 1, "raman_active": false, "kinetic_energy": "O 91%", "motion": "stretches Mg–O"}, {"frequency_cm-1": 505, "symmetry": "A2u (∥ c)", "relative_intensity": 0, "raman_active": false, "kinetic_energy": "O 94%"}, {"frequency_cm-1": 537, "symmetry": "Eu (⊥ c)", "relative_intensity": 3, "raman_active": false, "kinetic_energy": "O 95%"}, {"frequency_cm-1": 543, "symmetry": "A2u (∥ c)", "relative_intensity": 0, "raman_active": false, "kinetic_energy": "O 98%"}, {"frequency_cm-1": 575, "symmetry": "Eu (⊥ c)", "relative_intensity": 0, "raman_active": false, "kinetic_energy": "O 80%, Mg 18%"}, {"frequency_cm-1": 578, "symmetry": "B2g", "relative_intensity": null, "raman_active": true, "kinetic_energy": "O 69%, Mg 31%"}, {"frequency_cm-1": 596, "symmetry": "Eu (⊥ c)", "relative_intensity": 0, "raman_active": false, "kinetic_energy": "O 73%, Mg 25%"}, {"frequency_cm-1": 605, "symmetry": "A1g", "relative_intensity": null, "raman_active": true, "kinetic_energy": "O 79%, Mg 21%"}, {"frequency_cm-1": 628, "symmetry": "A1g", "relative_intensity": null, "raman_active": true, "kinetic_energy": "O 74%, Mg 26%"}, {"frequency_cm-1": 630, "symmetry": "B1g", "relative_intensity": null, "raman_active": true, "kinetic_energy": "O 73%, Mg 27%"}]}, "structure": {"cell": {"a": 8.454, "c": 4.227}, "sites": [["Mg", "2e", 0, 0.5, 0.5], ["Mg", "4k", 0.2488, 0.2488, 0.5], ["Mg", "4l", 0.2497, 0, 0], ["Mg", "4n", 0.2477, 0.5, 0], ["Co", "1b", 0, 0, 0.5], ["Mn", "1d", 0.5, 0.5, 0.5], ["O", "1a", 0, 0, 0], ["O", "1c", 0.5, 0.5, 0], ["O", "2f", 0, 0.5, 0], ["O", "4j", 0.2499, 0.2499, 0], ["O", "4m", 0.2519, 0, 0.5], ["O", "4o", 0.2428, 0.5, 0.5]], "relaxed_in": "r²SCAN+U (U = 2.3 eV on Co and 1.7 eV on Mn)", "starting_structure": "a calculated one from the Materials Project"}, "ground_state": {"method": "r²SCAN+U", "program": "dft", "energy_above_hull_meV_per_atom": 9, "magnetic_order": "antiferromagnetic"}, "notes_on_the_results": {"notes": ["By symmetry, the optical modes are 6A1g + 6B1g + 6B2g + 6Eg, seen in Raman spectra alone; 11A2u + 19Eu, seen in infrared spectra alone; and 6A2g + 2B1u + 6B2u, seen in neither.", "The Born charges, as means over directions and each element's atoms, are 2.01 for Mg, 2.01 for Co, 2.22 for Mn and −2.02 for O. A line's dipole needn't follow from the mean Born charges, since their principal values run from −2.57 to −1.74 for O.", "The remaining notes are on the crystal's structure and ground state.", "The lowest calculated mixture of competing phases rests on the fitted energy of Co, with which that metal's compounds are usually off by 0.1 eV for each of its atoms, and seldom by over 0.3. Alloys and other metal-rich compounds of Co are left out in r²SCAN+U, and one of them might lower the mixture."]}, "run_times": {"this_property": ["r²SCAN+U finite-difference Γ-point phonons with their ground state (64 atoms, 30 k-points, spin-polarised): 25 min on 16 vCPUs (AMD EPYC).", "r²SCAN+U single point with Berry-phase polarisation, 53 runs (64 atoms, 4×4×4 k-mesh, spin-polarised): 24 s to 8.9 min each on 16 vCPUs, summing to 3.7 h.", "HSE06 single point (64 atoms, 12 k-points, spin-polarised): 16 min on 16 vCPUs (AMD EPYC).", "HSE06 DFPT permittivity and Born charges with their ground state (64 atoms, 12 k-points, further k-points of its own for the field's response, spin-polarised): 34 min on 32 vCPUs (Intel Xeon).", "Together these used 89 vCPU-hours."]}}